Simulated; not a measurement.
{"formula": "Ca3AuSb", "space_group": "P2_1/m", "property": "magnetic ground state among collinear orders", "method": {"name": "r²SCAN+rVV10", "program": "dft", "known_error": "On metals with no moment on V to Ni or in an f shell in our tests, it told rightly whether a magnet has a net moment or is an antiferromagnet in 4 of 7, gave moments to 7 of 18 that have no magnetic order, and made weak magnets' moments several times too large. Its competing phases and elements may have used any of our builds. Put on one zero, their energies agreed within 0.13 meV per atom in nine of ten, but about one magnetic run in fifty ended in another state."}, "notes": ["The moments are spins alone, and a site's is that within a sphere whose radius is about 0.4 of its atom's shortest bond.", "A label such as Ca2 counts that element's sites, in the structure's order.", "The values with spin–orbit coupling rest on a further run, with no atom moved and the spins started along c. All the others leave it out.", "The polarisation is averaged over about 0.1 eV."], "caution": "Some of these results are doubtful; see the notes after them.", "values": {"magnetic_order": "ferromagnetic", "kind_of_order_is_decided_in_this_method": false, "net_moment_μB_per_formula_unit": 0.33, "magnetisation_T": 0.026, "site_moments_μB": {"Ca2": 0.06, "Ca3": 0.04}, "spin_polarisation_at_fermi_level_percent": 29, "with_spin_orbit": {"net_spin_moment_μB_per_formula_unit": 0.33}, "without_it_on_the_same_k_points": {"net_spin_moment_μB_per_formula_unit": 0.38}, "list_of_orders": [{"order": "parallel spins", "energy_meV_per_magnetic_atom": 0}, {"order": "no moments", "energy_meV_per_magnetic_atom": 18.7}]}, "structure": {"cell": {"a": 8.037, "b": 4.596, "c": 8.55, "beta": 112.86}, "sites": [["Ca", "2e", 0.0535, 0.25, 0.2263], ["Ca", "2e", 0.3293, 0.25, 0.9378], ["Ca", "2e", 0.655, 0.25, 0.4077], ["Au", "2e", 0.072, 0.25, 0.5951], ["Sb", "2e", 0.668, 0.25, 0.8063]], "relaxed_in": "r²SCAN+rVV10", "starting_structure": "a calculated one from the Alexandria database"}, "ground_state": {"method": "r²SCAN+rVV10", "program": "dft", "energy_above_hull_meV_per_atom": 96}, "notes_on_the_results": {"notes": ["By their coarse meshes of k-points, the list's energies can be several meV off.", "The magnetic order is undecided, since a rougher run with opposed spins, which are slight within the atomic spheres, ended near or below parallel spins and wasn't followed up. The values are for the lowest of the other states. DFT often gives a metal weak moments that the real one lacks, so this one's may not be real.", "No state is clearly lower than this one, of those found from seven collinear starts. The list's distances and energies, per magnetic atom, are from rougher runs with fewer k-points, on the structure relaxed from parallel spins. With the two compared states relaxed and with the full k-points, the best other state lies 13.0 meV per magnetic atom higher. Most of the moment lies outside the spheres of the atoms that count as magnetic, so these energies aren't couplings between those atoms' spins. One rougher run, whose opposed spins are slight within the atomic spheres, ended 1.8 meV per magnetic atom above parallel spins, and isn't counted among the other states. So parallel spins may lead by less or not at all. The atoms that count as magnetic here are 2/3 of the Ca."]}}